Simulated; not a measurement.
{"formula": "La2(HPO3)3·H2O", "space_group": "C2/c", "property": "surface energy and band edges", "of": {"face": "(0 0 1)", "termination": "H, with O at 0.13 Å beneath it as cut"}, "method": {"name": "r²SCAN on a slab, with HSE06 for the band edges that are marked so", "program": "dft", "known_error": "In our tests on ten faces, ionisation energies were on average 0.4 eV off in HSE06 and 0.8 in r²SCAN, and up to 1.1 and 1.7 too low (MgO), and seven faces' affinities 0.3 and 0.4 eV off on average, and up to 0.9 and 1.2; the surface energy is untested."}, "notes": ["The band edges are the crystal's own, and leave out the face's states in the gap.", "The cut breaks 8.6 La–O (2.44 to 2.81 Å) bonds per nm², for the two new faces together.", "The slab is bare and stoichiometric. A learned potential (PET-OMat) chose its cut and starting positions, from which r²SCAN relaxed it, with its middle held. A reconstruction may have been missed.", "The remaining notes are on the crystal's structure and ground state.", "The gap in r²SCAN is typically 20 to 30% too narrow, by our tests."], "structure": {"cell": {"a": 20.885, "b": 6.71, "c": 14.149, "beta": 101.34}, "sites": [["La", "8f", 0.1132, 0.116, 0.1555], ["La", "8f", 0.2167, 0.0004, 0.9159], ["H", "8f", 0.0036, 0.4034, 0.1759], ["H", "8f", 0.0328, 0.2676, 0.8621], ["H", "8f", 0.0609, 0.4437, 0.673], ["H", "8f", 0.092, 0.4125, 0.4642], ["H", "8f", 0.1719, 0.366, 0.7579], ["P", "8f", 0.0598, 0.0775, 0.8822], ["P", "8f", 0.1332, 0.3697, 0.5529], ["P", "8f", 0.2161, 0.4933, 0.8149], ["O", "8f", 0.0049, 0.0701, 0.377], ["O", "8f", 0.0501, 0.4235, 0.1953], ["O", "8f", 0.0944, 0.254, 0.6146], ["O", "8f", 0.1037, 0.0399, 0.8082], ["O", "8f", 0.1072, 0.0895, 0.9798], ["O", "8f", 0.1607, 0.4318, 0.0976], ["O", "8f", 0.1807, 0.3108, 0.3215], ["O", "8f", 0.1921, 0.2529, 0.5322], ["O", "8f", 0.2243, 0.0178, 0.7331], ["O", "8f", 0.2361, 0.3807, 0.912]], "relaxed_in": "r²SCAN", "starting_structure": "a calculated one from the Materials Project", "slab": {"atoms": 160, "thickness_A": 27.7, "surface_cell": {"a": 6.71, "b": 10.97, "gamma": 107.8}}}, "values": {"surface_energy_J_per_m2": 0.35, "ionisation_energy_eV": 7.45, "electron_affinity_eV": 2.01, "ionisation_energy_hse06_eV": 8.25, "electron_affinity_hse06_eV": 1.01, "gap_at_face_eV": 5.3, "filled_surface_states_above_valence_top_eV": 0.15, "tensile_surface_stress_averaged_over_directions_N_per_m": 0.4, "outer_atoms_move_out_from_slab_middle_A": {"H": 0.09}}, "ground_state": {"method": "r²SCAN", "program": "dft", "energy_above_hull_meV_per_atom": 31, "magnetic_order": "none"}, "run_times": {"this_property": ["The learned potential PET-OMat, first guess at the structure, which DFT may not use (80 atoms): 16 s on 4 vCPUs (AMD EPYC).", "The learned potential PET-OMat, screening and relaxations of candidate slabs, 5 runs: from 9 s (at most 128 atoms) to 61 min (at most 200 atoms, 8 faces) on 16 vCPUs, summing to 95 min.", "r²SCAN relaxation in a fixed cell, 6 runs (cell with vacuum): from 5.0 min (80 atoms, 9 k-points, 6 steps) to 7.6 h (240 atoms, 4 k-points, 26 steps) on 16 vCPUs (AMD EPYC), summing to 11 h.", "r²SCAN single point, 11 runs: from 22 s (80 atoms, 2 k-points, cell with vacuum) to 9.1 min (240 atoms, 4 k-points, cell with vacuum) on 16 vCPUs, summing to 24 min.", "r²SCAN single point with band energies, 4 runs: from 34 s (80 atoms, 9 k-points, bands at 1 k-point) to 34 min (240 atoms, 4 k-points, bands at 14 k-points, cell with vacuum) on 16 vCPUs, summing to 66 min.", "HSE06 single point with band energies (80 atoms, 9 k-points, bands at 3 k-points): 9.1 min on 32 vCPUs (AMD EPYC).", "HSE06 single point, 2 runs (80 atoms, cell with vacuum): 17 min (2 k-points) and 56 min (4 k-points) on 16 vCPUs (AMD EPYC).", "Together these used 250 vCPU-hours.", "These runs were for 3 cuts of its faces together."]}}